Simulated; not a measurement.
{"formula": "Cr3Ge", "space_group": "Pm-3n", "property": "barrier to an atom's migration", "of": {"atom": "Cr", "mechanism": "vacancy", "path": "the easiest"}, "method": {"name": "r²SCAN in a supercell, on paths from nudged elastic bands in the learned potential PET-OMat", "program": "The DFT code, with UPET 0.3.1 and ASE 3.30 for the paths", "known_error": "For vacancies in eight pure metals in our tests, plain r²SCAN missed measured barriers by 0.12 eV on average."}, "notes": ["The barrier is the least energy, above the lowest form of one isolated vacancy, at which the hops that were found join into an endless path. The energy to make the vacancy, its binding to other defects, and zero-point motion are left out.", "The supercell has 64 atoms and repeats every 9.4 Å, with the crystal's lattice held. The vacancy is neutral, since the crystal is a metal.", "The potential's own figures come from structures that the learned potential PET-OMat relaxed and DFT didn't. The potential was trained on PBE.", "Only hops between Cr's own sites were tried, though in an alloy a path through another element's may be lower.", "The search follows a limited number of forms and hops, and can miss a lower path.", "Fixed settings of the search for hops, unless a run says otherwise: BFGS relaxes the defect's forms to 0.015 eV/Å or for 150 steps, whichever comes first. Each hop is first relaxed halfway along, in up to 5 of the roomiest ways past the atoms in between. Only hops that may bear on a barrier, and a few more, get a band, by one of those ways. Another way gets one only if its middle lies below that band's top, so a lower way can be missed. A band starts with 5 to 9 images between its ends, and has springs of 1 eV/Å² and the improved tangent. FIRE moves it to 0.3 eV/Å or for 25 steps, and then, with its top image climbing and looser limits for the others, to 0.04 eV/Å or for 80 steps. A band that passes a resting place is split there. A top image that hasn't settled is then moved on its own, by BFGS. A hop is given up if its ends relax to other places, if over 0.12 eV/Å is left on its top image, or if an atom jumps over 2.2 Å between images. In a larger cell BFGS relaxes each form and saddle to 0.01 eV/Å or for 110 steps, with a saddle kept from moving along its unstable mode, or along its band if none is found. It counts as lost there if its fastest atom's distance to one of its 4 nearest neighbours changes by over 0.3 Å. Any band still running 120 minutes into the search is stopped, and so is any relaxation at 180 minutes.", "Fixed settings of the denser bands in PET-OMat: up to 12 hops that still have no saddle, and may decide the easiest path or the barrier that was asked for, get such bands from two starts, and keep the lower. Those have 7 to 35 images between their ends, whatever number the run has set, and springs of 5 eV/Å². FIRE moves them whole for up to 250 steps, and only then do their top images climb, by BFGS. They are given up 220 minutes into the search, and in this potential the search's other two limits on time are 180 minutes longer than usual.", "Fixed settings of DFT's correction of a hop: it takes up to 10 quasi-Newton steps, which start from the potential's force constants and move no atom over 0.2 Å. They end once the next is predicted to change the energy by under 0.02 eV, or 0.06 after the last that is allowed, and that change is added. A saddle whose first forces reach 0.15 eV/Å (rms) is also tested by a step off it, if any step is left.", "The remaining notes are on the crystal's structure and ground state.", "r²SCAN puts the magnetic metals Cr, Fe and Co too low in energy beside many of their compounds, so one that has been made can seem unstable, most of all where that element is among its competing phases.", "r²SCAN can give a metal moments that are too large, or that the real one lacks, and can choose the wrong order."], "caution": "Some of these results are doubtful; see the notes after them.", "structure": {"cell": {"a": 4.676}, "sites": [["Cr", "6c", 0.25, 0, 0.5], ["Ge", "2a", 0, 0, 0]], "relaxed_in": "r²SCAN", "starting_structure": "a calculated one from the Materials Project"}, "values": {"barrier_eV": 0.99, "path_crosses_the_crystal": "along ⟨100⟩, or along a like direction in a separate row", "hops_calculated_in_DFT": [{"between": "two Cr sites", "length_Å": 2.34, "direction": "along ⟨100⟩", "saddle_above_the_lowest_form_eV": 0.99}], "neighbours_of_the_moving_atom": {"at_the_limiting_saddle": "2 Ge at 2.45 to 2.48 Å and 4 Cr at 2.62 to 2.79 Å", "nearest_other_atom_there": "Ge at 3.25 Å", "nearest_Ge_there_had_they_not_moved": "2.27 to 2.40 Å", "nearest_Ge_when_it_is_on_its_lattice_site": "4 at 2.61 Å"}, "by_the_learned_potential_alone": {"barrier_without_size_correction_eV": 1.39, "energies_along_the_limiting_hop_without_size_correction_eV": [0.0, 0.34, 1.02, 1.39, 0.99, 0.31, 0.0], "limiting_hop_bows_by_Å": 0.0}}, "ground_state": {"method": "r²SCAN", "program": "dft", "energy_above_hull_meV_per_atom": 37, "magnetic_order": "antiferromagnetic"}, "notes_on_the_results": {"notes": ["The barrier isn't corrected for the strain between the defect and its periodic copies, which is often worth 0.1 eV. The potential's correction, from a cell of 256 atoms (16.2 Å), wasn't applied, since the potential misses r²SCAN's energy for a form or saddle here by over 0.2 eV. The potential's own barrier is about the same in both cells, at 1.39 and 1.40 eV.", "The supercell's net moment is 2.4 μB with the vacancy at rest, and 3.5 at the saddle, where the moving Cr has 3.2. Each was started from one pattern of spins, and other states of the spins or orbitals, which weren't searched, could shift the barrier. Hops that differ only in the spins of their two sites count as one, so another of them may be lower.", "On the potential's vacancy and saddle, r²SCAN found forces of 0.23 eV/Å (rms). Relaxing them in r²SCAN moved atoms by up to 0.12 Å. That took 1 step for the vacancy and 3 steps for the saddle.", "Of 2 candidate hops, the potential has a finished band for each. With no correction for the cell's size, it has the limiting hop's top at 1.39 eV. The lowest hop that this calculation left to the potential is one of 2.86 Å along ⟨211⟩, with its top at 2.37 eV.", "Joining hops into one network in all three directions takes 2.03 eV with a size correction, by a calculation that rests partly on structures which only the potential relaxed.", "For such a defect a potential can be much farther from DFT than for a simple ion in a salt. To the potential this lattice is stretched, with a mean tension of 10.2 GPa, which can shift its own values. PET-OMat takes no spins as input, and learned mostly from parallel ones.", "In the supercell the potential has 1.39 eV for the saddle that limits its own easiest path, and on the same structures, with no atom moved, a second potential, MACE-MPA-0, has 1.29 eV.", "The remaining notes are on the crystal's structure and ground state.", "In its magnetic order, a distortion strains the crystal by up to 0.8% and shifts atoms by up to 0.01 Å, which is averaged out in the structure that is given."]}, "run_times": {"this_property": ["The learned potential PET-OMat, relaxations and nudged elastic bands for a vacancy's hops, then single points of the smaller cell in MACE-MPA-0 (63 atoms, at least 2 paths, minima and saddles relaxed again with 255 atoms): 63 s on 16 vCPUs (AMD EPYC).", "The learned potential PET-OMat, finite-difference Hessian to precondition DFT's steps, 2 runs (63 atoms): 53 to 54 s each on 4 vCPUs (AMD EPYC).", "r²SCAN single point, 7 runs (63 atoms, 5×5×5 k-mesh, spin-polarised): 4.9 to 15 min each on 16 vCPUs, summing to 65 min.", "Together these used 18 vCPU-hours."]}}